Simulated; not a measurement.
{"series": "Ions by the loss of AsH3 from Al(AsH3)X3, in the gas", "what_changes": "the ligand X", "about": "These values are gathered from the members' own records, and the series may have further members that aren't given here. A pair of members is compared in the methods that have both. The methods disagree on it if two put it in opposite orders, each by more than any stated margin, and it's otherwise too close to tell if one is within that margin. Signs are counted likewise. A percentage is null where the mean size is within the margin. Agreement between methods doesn't show that they're right.", "quantities": [{"quantity": "the threshold at 0 K of dissociative ionisation, in eV", "methods_and_checks": ["A threshold is the least energy that an electron has to bring for the parts at rest, with no barrier or resonance calculated, and a negative one means that the step gives out energy. Single points in PySCF, in a triple-zeta basis with diffuse functions (quadruple zeta for CCSD(T)), on ωB97X-D3(BJ) structures, with a shared spin–orbit shift and, unless the value is vertical, zero-point energy. A member may never have been made. Each ion has the lowest form that any start reached. Other isomers weren't searched for, and may lie lower. The check that follows covers only the members that are marked as within it. On 16 measured thresholds of dissociative ionisation (of halomethanes, three hydrides and three carbonyls), ωB97M-V is off by a mean of 0.25 eV (2.1%), which passes the limit of 3% that was set beforehand, as do its trends."], "members": [{"member": "e⁻ + AlH3(AsH3) → AlH3⁺ + AsH3 + 2 e⁻ (X = H)", "ωB97M-V": 10.79, "PBE0-D3(BJ)": 10.75, "r²SCAN-D4": 10.67, "B2GP-PLYP-D3(BJ)": 10.79, "CCSD(T)": 10.88}, {"member": "e⁻ + AlMe3(AsH3) → AlMe3⁺ + AsH3 + 2 e⁻ (X = Me)", "ωB97M-V": 9.19, "PBE0-D3(BJ)": 9.13, "r²SCAN-D4": 9.0, "B2GP-PLYP-D3(BJ)": 9.22, "CCSD(T)": 9.28}, {"member": "e⁻ + AlCl3(AsH3) → AlCl3⁺ + AsH3 + 2 e⁻ (X = Cl)", "ωB97M-V": 11.99, "PBE0-D3(BJ)": 11.91, "r²SCAN-D4": 11.76, "B2GP-PLYP-D3(BJ)": 12.09, "CCSD(T)": 12.14}], "agreement": {"margin": 0.05, "all methods": {"on_each_member's_sign": {"agree": 3, "disagree": 0}, "on_each_pair's_order": {"agree": 3, "disagree": 0}}, "PBE0-D3(BJ) against ωB97M-V": {"on_each_member's_sign": {"agree": 3, "disagree": 0}, "on_each_pair's_order": {"agree": 3, "disagree": 0}, "mean_difference": -0.06, "mean_absolute_difference_as_percent_of_the_mean_size": 0.6, "mean_absolute_difference_in_changes_between_members_as_percent_of_their_mean_size": 1.4}, "r²SCAN-D4 against ωB97M-V": {"on_each_member's_sign": {"agree": 3, "disagree": 0}, "on_each_pair's_order": {"agree": 3, "disagree": 0}, "mean_difference": -0.18, "mean_absolute_difference_as_percent_of_the_mean_size": 1.7, "mean_absolute_difference_in_changes_between_members_as_percent_of_their_mean_size": 3.9}, "B2GP-PLYP-D3(BJ) against ωB97M-V": {"on_each_member's_sign": {"agree": 3, "disagree": 0}, "on_each_pair's_order": {"agree": 3, "disagree": 0}, "mean_difference": 0.0433, "mean_absolute_difference_as_percent_of_the_mean_size": 0.4, "mean_absolute_difference_in_changes_between_members_as_percent_of_their_mean_size": 3.6}, "CCSD(T) against ωB97M-V": {"on_each_member's_sign": {"agree": 3, "disagree": 0}, "on_each_pair's_order": {"agree": 3, "disagree": 0}, "mean_difference": 0.11, "mean_absolute_difference_as_percent_of_the_mean_size": 1.0, "mean_absolute_difference_in_changes_between_members_as_percent_of_their_mean_size": 2.1}}}, {"quantity": "the threshold at 0 K of dissociative attachment, with the electron on what remains, in eV", "methods_and_checks": ["A threshold is the least energy that an electron has to bring for the parts at rest, with no barrier or resonance calculated, and a negative one means that the step gives out energy. Single points in PySCF, in a triple-zeta basis with diffuse functions (quadruple zeta for CCSD(T)), on ωB97X-D3(BJ) structures, with a shared spin–orbit shift and, unless the value is vertical, zero-point energy. A member may never have been made. Each ion has the lowest form that any start reached. Other isomers weren't searched for, and may lie lower. Thresholds of attachment aren't checked against measurements."], "members": [{"member": "e⁻ + AlH3(AsH3) → AlH3⁻ + AsH3 (X = H)", "ωB97M-V": 0.16, "PBE0-D3(BJ)": 0.04, "r²SCAN-D4": -0.06, "B2GP-PLYP-D3(BJ)": 0.2, "CCSD(T)": 0.05}, {"member": "e⁻ + AlMe3(AsH3) → AlMe3⁻ + AsH3 (X = Me)", "ωB97M-V": 0.49, "PBE0-D3(BJ)": 0.38, "r²SCAN-D4": 0.28, "B2GP-PLYP-D3(BJ)": 0.49, "CCSD(T)": 0.34}, {"member": "e⁻ + AlCl3(AsH3) → AlCl3⁻ + AsH3 (X = Cl)", "ωB97M-V": -0.64, "PBE0-D3(BJ)": -0.74, "r²SCAN-D4": -0.83, "B2GP-PLYP-D3(BJ)": -0.61, "CCSD(T)": -0.72}], "agreement": {"margin": 0.05, "all methods": {"on_each_member's_sign": {"agree": 2, "disagree": 1}, "on_each_pair's_order": {"agree": 3, "disagree": 0}}, "PBE0-D3(BJ) against ωB97M-V": {"on_each_member's_sign": {"agree": 2, "disagree": 0, "too_close_to_tell": 1}, "on_each_pair's_order": {"agree": 3, "disagree": 0}, "mean_difference": -0.11, "mean_absolute_difference_as_percent_of_the_mean_size": 25.6, "mean_absolute_difference_in_changes_between_members_as_percent_of_their_mean_size": 1.8}, "r²SCAN-D4 against ωB97M-V": {"on_each_member's_sign": {"agree": 2, "disagree": 1}, "on_each_pair's_order": {"agree": 3, "disagree": 0}, "mean_difference": -0.207, "mean_absolute_difference_as_percent_of_the_mean_size": 48.1, "mean_absolute_difference_in_changes_between_members_as_percent_of_their_mean_size": 2.7}, "B2GP-PLYP-D3(BJ) against ωB97M-V": {"on_each_member's_sign": {"agree": 3, "disagree": 0}, "on_each_pair's_order": {"agree": 3, "disagree": 0}, "mean_difference": 0.0233, "mean_absolute_difference_as_percent_of_the_mean_size": 5.4, "mean_absolute_difference_in_changes_between_members_as_percent_of_their_mean_size": 3.5}, "CCSD(T) against ωB97M-V": {"on_each_member's_sign": {"agree": 2, "disagree": 0, "too_close_to_tell": 1}, "on_each_pair's_order": {"agree": 3, "disagree": 0}, "mean_difference": -0.113, "mean_absolute_difference_as_percent_of_the_mean_size": 26.4, "mean_absolute_difference_in_changes_between_members_as_percent_of_their_mean_size": 6.2}}}]}